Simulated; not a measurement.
{"series": "on bare Cu(111): first MCl₅ dissociates at its bond to Cl; and in this step the fragment gives Cl to the face", "what_changes": "the central atom M", "about": "These values are gathered from the members' own records, and the series may have further members that aren't given here. A pair of members is compared in the methods that have both. The methods disagree on it if two put it in opposite orders, each by more than any stated margin, and it's otherwise too close to tell if one is within that margin. Signs are counted likewise. A percentage is null where the mean size is within the margin. Agreement between methods doesn't show that they're right.", "quantities": [{"quantity": "the barrier from the lowest earlier minimum on the surface to the saddle, in eV", "methods_and_checks": ["Plane-wave PAW DFT on slabs in the DFT code, with no zero-point terms. A learned potential proposed the structures, r²SCAN+rVV10 converged them, and any other method is a single point on those. This sort of step hasn't been checked against measurements. Where 17 of our saddles' energies from the gas were set against experiments, mostly for small molecules on silicon and metals, r²SCAN+rVV10 was off by 0.38 eV on average (70% of their mean size), and too low in 16. On the same structures the error was 0.30 eV (55%) in rev-vdW-DF2, 0.28 eV (51%) in RPBE. RPBE has no dispersion term, so can put a state that dispersion binds, as it does a large adsorbed molecule, far too high. The methods' agreement is therefore also counted without it."], "members": [{"member": "Mo", "note": "Its own record lists a doubt. Its saddle is very loose, or another motion's.", "r²SCAN+rVV10": 0.54, "rev-vdW-DF2": 0.47, "RPBE": 0.39}, {"member": "W", "r²SCAN+rVV10": 0.35, "rev-vdW-DF2": 0.3, "RPBE": 0.13}], "agreement": {"margin": 0.03, "all methods but RPBE": {"on_each_member's_sign": {"agree": 2, "disagree": 0}, "on_each_pair's_order": {"agree": 1, "disagree": 0}}, "all methods": {"on_each_member's_sign": {"agree": 2, "disagree": 0}, "on_each_pair's_order": {"agree": 1, "disagree": 0}}, "rev-vdW-DF2 against r²SCAN+rVV10": {"on_each_member's_sign": {"agree": 2, "disagree": 0}, "on_each_pair's_order": {"agree": 1, "disagree": 0}, "mean_difference": -0.06, "mean_absolute_difference_as_percent_of_the_mean_size": 13.5, "mean_absolute_difference_in_changes_between_members_as_percent_of_their_mean_size": 10.5}, "RPBE against r²SCAN+rVV10": {"on_each_member's_sign": {"agree": 2, "disagree": 0}, "on_each_pair's_order": {"agree": 1, "disagree": 0}, "mean_difference": -0.185, "mean_absolute_difference_as_percent_of_the_mean_size": 41.6, "mean_absolute_difference_in_changes_between_members_as_percent_of_their_mean_size": 36.8}}}, {"quantity": "the largest rise on the whole way from the reactants to the products, any desorption included, in eV", "methods_and_checks": ["Plane-wave PAW DFT on slabs in the DFT code, with no zero-point terms. A learned potential proposed the structures, r²SCAN+rVV10 converged them, and any other method is a single point on those. This sort of step hasn't been checked against measurements. Where 17 of our saddles' energies from the gas were set against experiments, mostly for small molecules on silicon and metals, r²SCAN+rVV10 was off by 0.38 eV on average (70% of their mean size), and too low in 16. On the same structures the error was 0.30 eV (55%) in rev-vdW-DF2, 0.28 eV (51%) in RPBE. RPBE has no dispersion term, so can put a state that dispersion binds, as it does a large adsorbed molecule, far too high. The methods' agreement is therefore also counted without it."], "members": [{"member": "Mo", "note": "Its own record lists a doubt. Its saddle is very loose, or another motion's.", "r²SCAN+rVV10": 0.54, "rev-vdW-DF2": 0.47, "RPBE": 0.39}, {"member": "W", "r²SCAN+rVV10": 0.35, "rev-vdW-DF2": 0.3, "RPBE": 0.13}], "agreement": {"margin": 0.03, "all methods but RPBE": {"on_each_member's_sign": {"agree": 2, "disagree": 0}, "on_each_pair's_order": {"agree": 1, "disagree": 0}}, "all methods": {"on_each_member's_sign": {"agree": 2, "disagree": 0}, "on_each_pair's_order": {"agree": 1, "disagree": 0}}, "rev-vdW-DF2 against r²SCAN+rVV10": {"on_each_member's_sign": {"agree": 2, "disagree": 0}, "on_each_pair's_order": {"agree": 1, "disagree": 0}, "mean_difference": -0.06, "mean_absolute_difference_as_percent_of_the_mean_size": 13.5, "mean_absolute_difference_in_changes_between_members_as_percent_of_their_mean_size": 10.5}, "RPBE against r²SCAN+rVV10": {"on_each_member's_sign": {"agree": 2, "disagree": 0}, "on_each_pair's_order": {"agree": 1, "disagree": 0}, "mean_difference": -0.185, "mean_absolute_difference_as_percent_of_the_mean_size": 41.6, "mean_absolute_difference_in_changes_between_members_as_percent_of_their_mean_size": 36.8}}}, {"quantity": "the reaction energy, in eV", "methods_and_checks": ["Plane-wave PAW DFT on slabs in the DFT code, with no zero-point terms. A learned potential proposed the structures, r²SCAN+rVV10 converged them, and any other method is a single point on those. This sort of step hasn't been checked against measurements. Where 17 of our saddles' energies from the gas were set against experiments, mostly for small molecules on silicon and metals, r²SCAN+rVV10 was off by 0.38 eV on average (70% of their mean size), and too low in 16. On the same structures the error was 0.30 eV (55%) in rev-vdW-DF2, 0.28 eV (51%) in RPBE. RPBE has no dispersion term, so can put a state that dispersion binds, as it does a large adsorbed molecule, far too high. The methods' agreement is therefore also counted without it."], "members": [{"member": "Mo", "note": "Its own record lists a doubt.", "r²SCAN+rVV10": 0.54, "rev-vdW-DF2": 0.43, "RPBE": 0.36}, {"member": "W", "r²SCAN+rVV10": 0.28, "rev-vdW-DF2": 0.2, "RPBE": 0.0}], "agreement": {"margin": 0.03, "all methods but RPBE": {"on_each_member's_sign": {"agree": 2, "disagree": 0}, "on_each_pair's_order": {"agree": 1, "disagree": 0}}, "all methods": {"on_each_member's_sign": {"agree": 1, "disagree": 0, "too_close_to_tell": 1}, "on_each_pair's_order": {"agree": 1, "disagree": 0}}, "rev-vdW-DF2 against r²SCAN+rVV10": {"on_each_member's_sign": {"agree": 2, "disagree": 0}, "on_each_pair's_order": {"agree": 1, "disagree": 0}, "mean_difference": -0.095, "mean_absolute_difference_as_percent_of_the_mean_size": 23.2, "mean_absolute_difference_in_changes_between_members_as_percent_of_their_mean_size": 11.5}, "RPBE against r²SCAN+rVV10": {"on_each_member's_sign": {"agree": 1, "disagree": 0, "too_close_to_tell": 1}, "on_each_pair's_order": {"agree": 1, "disagree": 0}, "mean_difference": -0.23, "mean_absolute_difference_as_percent_of_the_mean_size": 56.1, "mean_absolute_difference_in_changes_between_members_as_percent_of_their_mean_size": 38.5}}}]}